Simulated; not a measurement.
{"reaction": "Ti(NH2)(OMe)3 → Ti(NH2)(OMe)2 + OMe", "what": "Loss of OMe from amidotrimethoxotitanium as a radical, in the gas", "ligands": {"NH2": "amido", "OMe": "methoxo"}, "about": "Each species is calculated as one uncharged molecule in vacuum, in its lowest form found, whatever its form in a real solid, liquid or vapour. Molecules are chosen to fill series, and some have never been made.", "series": ["Loss of OMe from M(NH2)(OMe)3 as a radical, in the gas", "Loss of X from Ti(NH2)X3 as a radical, in the gas", "Loss of OMe from Ti(OMe)3Z as a radical, in the gas"], "method": {"program": "The DFT code, in Gaussian basis sets, with all electrons and scalar relativity (X2C).", "structures": "Shapes, conformers and spins were searched with the learned potential OrbMol-v2. The lowest few of each spin were then relaxed in PBE0-D3(BJ), which also gave the harmonic vibrations. That used x2c-TZVPPall on C and H, and the energies' basis on other atoms.", "energies": "Single points on those structures, each with a search for lower electronic states, in x2c-TZVPPall (quadruple zeta from K on) with added diffuse functions, and with no counterpoise correction. Open shells are unrestricted, and so is a singlet where that lowers it. Each species has the spin that is lowest in ωB97M-V, which is the main method. ωB97M(2) is a double hybrid. Its second-order term can fail badly for a partly filled d shell, above all in the first row.", "CCSD(T)": "On restricted Hartree–Fock orbitals, in x2c-TZVPPall, plus MP2's change on going to x2c-QZVPPall with added diffuse functions. Hf to Hg instead have cc-pwCVTZ-PP and cc-pwCVQZ-PP, with core potentials. The valence is correlated, with any shells just under it, and the rest is frozen. It isn't extrapolated to a complete basis.", "thermal_terms": "An ideal gas at 1 bar, of rigid rotors with PBE0-D3(BJ)'s unscaled harmonic vibrations. The entropy of modes under about 100 cm⁻¹ is damped by Grimme's formula. Only one conformer counts, so entropies and free energies of floppy molecules are rough. All the methods share these terms, and the spin–orbit shift.", "charges_and_bond_orders": "Intrinsic charges and spin populations come from the DFT code's own form of intrinsic atomic orbitals, and bond orders are Wiberg–Mayer indices in similar orbitals.", "spin_orbit_coupling": "Only degenerate radicals' first-order lowering is counted, from their PBE0 orbitals, or for a free atom from the DFT code's built-in PBE atom."}, "check_against_measurements": "This reaction counts as unchecked, as the check had too few cases like it. On 30 measured transition metals' bond enthalpies (nearly all to F, Cl or methyl, and none of them to Zr or Hf), ωB97M-V is off by a mean of 18 kJ/mol (4.8%), and passes the marks that were set beforehand.", "check_of_the_search": "Of 139 random reactions that were searched again, with 2.5 times the effort and other random starts, 0 of 263 species and 2 of 32 saddles came out over 4 kJ/mol lower. The largest fall in a barrier was 41 kJ/mol (13%). The reaction enthalpies moved by a mean of 0.1 kJ/mol (0.04%). That leaves out 1 whose repeat hadn't ended.", "doubts": ["Some of these results are doubtful; see the notes after them."], "products_less_reactants": {"enthalpy_at_298_K_kJ_per_mol": {"ωB97M-V": 374.1, "PBE0-D3(BJ)": 374.0, "r²SCAN-D4": 394.7, "ωB97M(2)": 394.5, "CCSD(T)": 401.8}, "agreement": "The 5 values agree on its sign. They span 28 kJ/mol, or 7% of ωB97M-V's.", "its_parts_kJ_per_mol": {"ωB97M-V electronic energy": 388.1, "spin–orbit shift": -0.8, "PBE0-D3(BJ) zero-point energy": -14.7, "heating to 298 K": 1.5}, "PBE0-D3(BJ)_entropy_at_298_K_J_per_mol_K": 167, "ωB97M-V_Gibbs_energy_at_1_bar_kJ_per_mol": {"298 K": 324, "500 K": 288, "700 K": 252}, "D3(BJ)_dispersion's_part_of_PBE0's_value_kJ_per_mol": 9.7}, "the_broken_bond_in_PBE0-D3(BJ)": {"ligand": "OMe", "distances_Å": {"Ti–O": 1.791}, "bond_order": 0.97, "relaxed_force_constant_N_per_m": 360, "ligand's_intrinsic_charge_e": -0.38, "ligand's_Bader_charge_e": -0.58, "electronic_energy_to_part_the_unrelaxed_fragments_kJ_per_mol": 452, "their_relaxation_afterwards_kJ_per_mol": {"the rest": -60, "the ligand": -4}}, "ceilings_on_the_rate": {"method": "A rough ceiling, as no path was searched: the equilibrium constant, times the rate at which the two products would rejoin if every collision of hard spheres 5 Å across did so, and at most kT/h. A barrier to rejoining, a change of spin or the need to line up makes the real rate lower, perhaps by powers of ten. It's the forward rate alone, in the high-pressure limit, so a small molecule at a reactor's pressure can be far slower, and a surface far faster. The rates aren't checked against measurements, and an error of 10 kJ/mol changes one 8-fold at 300 °C. The methods share their entropies, whose error can be tenfold too, and isn't in the spread.", "200 °C": {"log10_of_the_rate_per_s": {"ωB97M-V": -22.4, "PBE0-D3(BJ)": -22.4, "r²SCAN-D4": -24.7, "ωB97M(2)": -24.7, "CCSD(T)": -25.5}, "spread_across_methods_in_powers_of_ten": 3.1, "in_ωB97M-V": {"set_by": "the products' parting", "ΔH_kJ_per_mol": 373, "log10_of_the_prefactor_of_exp(−ΔH/RT)_per_s": 18.7}}, "300 °C": {"log10_of_the_rate_per_s": {"ωB97M-V": -15.2, "PBE0-D3(BJ)": -15.2, "r²SCAN-D4": -17.1, "ωB97M(2)": -17.1, "CCSD(T)": -17.7}, "spread_across_methods_in_powers_of_ten": 2.5, "in_ωB97M-V": {"set_by": "the products' parting", "ΔH_kJ_per_mol": 372, "log10_of_the_prefactor_of_exp(−ΔH/RT)_per_s": 18.7}}, "400 °C": {"log10_of_the_rate_per_s": {"ωB97M-V": -10.1, "PBE0-D3(BJ)": -10.1, "r²SCAN-D4": -11.7, "ωB97M(2)": -11.7, "CCSD(T)": -12.3}, "spread_across_methods_in_powers_of_ten": 2.2, "in_ωB97M-V": {"set_by": "the products' parting", "ΔH_kJ_per_mol": 371, "log10_of_the_prefactor_of_exp(−ΔH/RT)_per_s": 18.7}}}, "species": [{"species": "Ti(NH2)(OMe)3", "name": "amidotrimethoxotitanium", "formula": "C3H11NO3Ti", "spin": "singlet", "starts_relaxed": {"by the learned potential": 32, "by DFT, until clearly higher": 3}, "in_PBE0-D3(BJ)": {"bonds_to_the_centre": [{"ligand": "NH2", "count": 1, "distances_Å": {"Ti–N": 1.893}, "bond_order": 1.03, "relaxed_force_constant_N_per_m": 325, "ligand's_intrinsic_charge_e": -0.36}, {"ligand": "OMe", "count": 3, "distances_Å": {"Ti–O": 1.789}, "bond_order": 0.97, "relaxed_force_constant_N_per_m": 341, "ligand's_intrinsic_charge_e": -0.37}], "angles_degrees": {"N–Ti–O": [109, 110], "O–Ti–O": [108, 114]}, "centre's_charge_e": {"intrinsic": 1.48, "Bader": 2.29}, "dipole_moment_D": 0.88, "highest_filled_level_eV": -7.05, "orbital_gap_eV": 6.4, "zero_point_energy_kJ_per_mol": 392.8, "entropy_at_298_K_J_per_mol_K": 493, "strongest_harmonic_infrared_bands_[cm⁻¹,km/mol]": [[627, 208], [1171, 263], [1194, 960], [3005, 306], [3075, 209]], "atoms_Å": "Ti 0.000 0.000 0.000; N 0.771 -0.791 -1.537; H 0.488 -0.600 -2.487; H 1.424 -1.560 -1.521; C 0.264 -1.419 2.698; O 0.067 -1.178 1.345; H -0.695 -1.523 3.216; H 0.825 -0.603 3.168; H 0.828 -2.347 2.834; C -2.633 1.536 -0.276; O -1.647 0.567 -0.409; H -3.387 1.221 0.454; H -2.208 2.490 0.054; H -3.133 1.695 -1.236; C 2.064 2.224 0.196; O 0.959 1.432 0.487; H 2.593 1.854 -0.689; H 1.752 3.256 0.008; H 2.761 2.228 1.041"}}, {"species": "Ti(NH2)(OMe)2", "name": "amidodimethoxotitanium", "formula": "C2H8NO2Ti", "spin": "doublet", "⟨S²⟩_in_ωB97M-V": 0.752, "starts_relaxed": {"by the learned potential": 32, "by DFT, until clearly higher": 1}, "in_PBE0-D3(BJ)": {"bonds_to_the_centre": [{"ligand": "NH2", "count": 1, "distances_Å": {"Ti–N": 1.909}, "bond_order": 1.02, "relaxed_force_constant_N_per_m": 310, "ligand's_intrinsic_charge_e": -0.41}, {"ligand": "OMe", "count": 2, "distances_Å": {"Ti–O": 1.79}, "bond_order": 0.97, "relaxed_force_constant_N_per_m": 400, "ligand's_intrinsic_charge_e": -0.41}], "angles_degrees": {"N–Ti–O": [117], "O–Ti–O": [127]}, "centre's_charge_e": {"intrinsic": 1.23, "Bader": 1.88}, "centre's_intrinsic_spin_population": 1.08, "dipole_moment_D": 0.63, "highest_filled_level_eV": -5.11, "orbital_gap_eV": 4.26, "zero_point_energy_kJ_per_mol": 282.6, "entropy_at_298_K_J_per_mol_K": 427, "strongest_harmonic_infrared_bands_[cm⁻¹,km/mol]": [[647, 162], [694, 194], [1220, 755], [1244, 246], [3007, 217]], "atoms_Å": "Ti 0.000 0.000 0.000; N 0.936 -0.277 1.641; H 1.838 0.111 1.877; H 0.616 -0.844 2.413; C 1.240 1.810 -2.283; O 0.800 1.042 -1.216; H 2.314 1.667 -2.441; H 0.719 1.538 -3.206; H 1.062 2.873 -2.090; C -2.824 -1.336 -0.508; O -1.587 -0.812 -0.169; H -2.784 -2.430 -0.534; H -3.580 -1.040 0.228; H -3.147 -0.982 -1.492"}}, {"species": "OMe", "name": "methoxyl radical", "formula": "CH3O", "smiles": "C[O]", "spin": "doublet", "⟨S²⟩_in_ωB97M-V": 0.754}], "notes_on_the_results": {"doubts": ["ωB97M-V's reaction energy is 28 kJ/mol below CCSD(T)'s 416 (both electronic), so the main value is unsure."]}, "run_times": ["search over shapes, conformers and spins, with the learned potential OrbMol-v2, 3 runs (5 to 19 atoms): 16 to 153 s each on 4 vCPUs (AMD EPYC).", "PBE0-D3(BJ) relaxations and vibrations, in the DFT code, 2 runs (14 to 19 atoms): 199 to 376 s each on 8 vCPUs (AMD EPYC).", "single points in four functionals, with PBE0's charges and bond orders, in the DFT code, 2 runs (14 to 19 atoms): 106 to 176 s each on 8 vCPUs (AMD EPYC).", "PBE0-D3(BJ) relaxations and vibrations, in the DFT code (5 atoms): 26 s on 4 vCPUs (AMD EPYC).", "single points in four functionals, with PBE0's charges and bond orders, in the DFT code (5 atoms): 17 s on 4 vCPUs (AMD EPYC).", "CCSD(T) in a triple-zeta basis, and MP2 in a quadruple-zeta one, in the DFT code, 2 runs (14 to 19 atoms): 481 to 1,017 s each on 16 vCPUs (AMD EPYC).", "CCSD(T) in a triple-zeta basis, and MP2 in a quadruple-zeta one, in the DFT code (5 atoms): 16 s on 4 vCPUs (AMD EPYC).", "PBE0-D3(BJ) single points of the two unrelaxed fragments, in the DFT code (14 atoms): 37 s on 4 vCPUs (AMD EPYC)."]}